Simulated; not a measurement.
{"formula": "ScHf2Ni3", "space_group": "P4/mmm", "property": "relaxed structure and formation energy", "method": {"name": "r²SCAN", "program": "dft", "known_error": "On alloys and other crystals with few anions or none in our tests, it missed measured formation enthalpies by 0.05 eV per atom and volumes by 1.5% on average. Its competing phases and elements may have used any of our builds. Put on one zero, their energies agreed within 0.13 meV per atom in nine of ten, but about one magnetic run in fifty ended in another state."}, "notes": ["A learned potential took the relaxation's first steps, and DFT finished it. No distortion of lower symmetry was looked for, except any that an order of spins or orbitals brings, so the crystal may be unstable against one.", "The values with spin–orbit coupling rest on a further run, with no atom moved. All the others leave it out.", "The hull is built from a list of measured and predicted phases of these elements, in the same method. Most of those were relaxed by a learned potential and then loosely by DFT, which in a few left the potential's cell as it was.", "In our tests the cohesive energies of 22 transition metals missed by 0.4 eV per atom on average, and a compound carries its elements' errors in proportion.", "The states at the Fermi level are averaged over about 0.1 eV.", "A label such as Ni1 counts that element's sites, in the structure's order.", "The formation energy is relative to hcp Sc (ferromagnetic in r²SCAN, unlike the real metal; the moments lower that metal by about 40 meV per Sc atom), hcp Hf and ferromagnetic fcc Ni.", "Our list of phases has no other structure of this formula, so none was compared."], "structure": {"cell": {"a": 3.168, "c": 9.524}, "sites": [["Sc", "1a", 0, 0, 0], ["Hf", "2g", 0, 0, 0.3328], ["Ni", "1d", 0.5, 0.5, 0.5], ["Ni", "2h", 0.5, 0.5, 0.1858]], "relaxed_in": "r²SCAN", "before_relaxation": {"source": "a guess, made by putting other elements into a known structure and scaling its cell", "space_group": "P4/mmm", "cell": {"a": 3.159, "c": 9.819}, "sites": [["Sc", "1a", 0, 0, 0], ["Hf", "2g", 0, 0, 0.3381], ["Ni", "1d", 0.5, 0.5, 0.5], ["Ni", "2h", 0.5, 0.5, 0.1931]]}}, "values": {"formation_energy_eV_per_atom": -0.427, "energy_above_hull_meV_per_atom": 62, "cohesive_energy_eV_per_atom": 5.55, "band_gap_eV": 0.0, "states_at_fermi_level_per_eV_per_atom": 0.66, "unenhanced_sommerfeld_coefficient_mJ_per_K2_per_mol_of_atoms": 1.55, "density_g_per_cm3": 10.04, "volume_Å3_per_atom": 15.93, "magnetic_order": "none", "formation_energy_with_spin_orbit_eV_per_atom": -0.436, "band_gap_with_spin_orbit_eV": 0.0, "states_at_fermi_level_with_spin_orbit_per_eV_per_atom": 0.62, "dimensions_of_bonding": 3, "is_polar": false, "nearest_neighbours_Å": {"Hf–Ni": 2.64, "Sc–Ni": 2.85}, "neighbours": {"Sc": "8 Ni at 2.85 Å, 4 Sc at 3.17 Å and 2 Hf at 3.17 Å", "Hf": "8 Ni (4 at 2.64 and 4 at 2.75 Å), 5 Hf (4 at 3.17 and 1 at 3.18 Å) and 1 Sc at 3.17 Å", "Ni1": "8 Hf at 2.75 Å and 6 Ni (2 at 2.99 and 4 at 3.17 Å)", "Ni2": "4 Hf at 2.64 Å, 4 Sc at 2.85 Å and 5 Ni (1 at 2.99 and 4 at 3.17 Å)"}, "lowest_mixture_of_other_formulas": [{"formula": "HfNi", "space_group": "Cmcm", "share_of_atoms": 0.667, "formation_energy_eV_per_atom": -0.5, "structure_is_from": "the Materials Project"}, {"formula": "ScNi", "space_group": "Pm-3m", "share_of_atoms": 0.333, "formation_energy_eV_per_atom": -0.466, "structure_is_from": "the Materials Project"}], "energy_above_that_mixture_meV_per_atom": 62}, "notes_on_the_results": {"notes": ["No lower state came from starting with parallel or opposed spins."]}, "run_times": {"relaxation_and_ground_state": ["The learned potential PET-OMat, first guess at the structure, which DFT may not use (6 atoms): 11 s on 4 vCPUs (AMD EPYC).", "r²SCAN single point, 14 runs: from 8 s (6 atoms, 384 k-points, light settings) to 44 s (12 atoms, 200 k-points, spin-polarised, light settings) on 4 vCPUs (AMD EPYC), summing to 4.6 min.", "r²SCAN relaxation (6 atoms, 392 k-points, 5 steps): 18 s on 4 vCPUs (AMD EPYC).", "r²SCAN relaxation (6 atoms, 968 k-points, 5 steps): 10 s on 16 vCPUs (AMD EPYC).", "r²SCAN single point with band energies (6 atoms, 432 k-points, bands at 234 k-points): 21 s on 4 vCPUs (AMD EPYC).", "r²SCAN single point with density of states (6 atoms, 243 k-points, 1,944-point k-mesh for the density of states): 13 s on 4 vCPUs (AMD EPYC).", "r²SCAN+SOC single point with density of states (6 atoms, 243 k-points, 1,944-point k-mesh for the density of states): 17 s on 16 vCPUs (AMD EPYC).", "Together these used 30 vCPU-minutes."]}}